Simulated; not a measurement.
{"formula": "Co3RhPd", "space_group": "Cmcm", "property": "magnetic ground state among collinear orders", "method": {"name": "r²SCAN", "program": "dft", "known_error": "On metals of V to Ni other than oxides and halides in our tests, it told rightly whether a magnet has a net moment or is an antiferromagnet in 82 of 96, made strong magnets' net moments 14% too large on average, and gave moments to 13 of 22 that have no magnetic order. Its competing phases and elements may have used any of our builds. Put on one zero, their energies agreed within 0.13 meV per atom in nine of ten, but about one magnetic run in fifty ended in another state."}, "notes": ["The moments are spins alone, and a site's is that within a sphere whose radius is about 0.4 of its atom's shortest bond.", "A label such as Co1 counts that element's sites, in the structure's order.", "Moments that are too large can reverse the polarisation's sign, as they do in iron.", "r²SCAN puts the magnetic metals Cr, Fe and Co too low in energy beside many of their compounds, so one that has been made can seem unstable, most of all where that element is among its competing phases.", "In our tests r²SCAN made most magnetic metals' net moments too large, a few by over half. A weak moment can be several times too large, and even a large one may not be real."], "caution": "Some of these results are doubtful; see the notes after them.", "values": {"magnetic_order": "ferromagnetic", "kind_of_order_is_decided_in_this_method": true, "net_moment_μB_per_formula_unit": 7.03, "magnetisation_T": 1.31, "site_moments_μB": {"Co1": 2.09, "Co2": 2.09, "Rh": 0.89, "Pd": 0.3}, "spin_polarisation_at_fermi_level_percent": -61, "list_of_orders": [{"order": "parallel spins", "energy_meV_per_magnetic_atom": 0}, {"order": "spins opposed in none of the Co2–Co2 pairs at 2.29 Å, none at 2.46 Å, all of the Co1–Rh pairs at 2.92 Å and all of the Co2–Co2 pairs at 5.03 Å", "energy_meV_per_magnetic_atom": 34}, {"order": "spins opposed in half of the Co2–Co2 pairs at 2.29 Å, none at 2.46 Å, none of the Co1–Rh pairs at 2.92 Å and all of the Co2–Co2 pairs at 5.03 Å (0.4 μB on Rh)", "energy_meV_per_magnetic_atom": 222}, {"order": "spins opposed in all of the Co2–Co2 pairs at 2.29 Å, none at 2.46 Å, none of the Co1–Rh pairs at 2.92 Å and none of the Co2–Co2 pairs at 5.03 Å (0.4 μB on Rh)", "energy_meV_per_magnetic_atom": 297}]}, "structure": {"cell": {"a": 3.9, "b": 12.439, "c": 5.156}, "sites": [["Co", "4c", 0, 0.3815, 0.25], ["Co", "8f", 0, 0.202, 0.5115], ["Rh", "4c", 0, 0.6159, 0.25], ["Pd", "4a", 0, 0, 0]], "relaxed_in": "r²SCAN", "starting_structure": "a calculated one from the Alexandria database"}, "ground_state": {"method": "r²SCAN", "program": "dft", "energy_above_hull_meV_per_atom": 77}, "notes_on_the_results": {"notes": ["By their coarse meshes of k-points, the list's energies can be several meV off.", "The polarisation is averaged over about 0.1 eV, and is negative since it favours the minority spin.", "This is the lowest state found from 28 collinear starts. The list's distances and energies, per Co, are from rougher runs with fewer k-points, on the structure relaxed from parallel spins. With the two compared states relaxed and with the full k-points, the best other state lies 23 meV per Co higher. The list leaves out further states, from +241 up.", "The ground state leaves out spin–orbit coupling, which is strong on Rh, and can change or remove the moments, and with them the order and any gap."]}}